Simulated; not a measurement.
{"formula": "LaNiC2", "space_group": "Amm2", "property": "sound speeds, the Debye temperature, and rough estimates of the thermal conductivity", "method": {"name": "Christoffel's equation for sound, starting from the crystal as relaxed in BLYP", "program": "dft", "run_in": "BLYP", "by_quantity": ["Debye temperature, longitudinal speed of sound, transverse speed of sound: BLYP, from the elastic constants"], "in_general": "The elastic constants, from strained cells in the ground state's own method, give the speeds and the Debye temperature. Cahill's model gives the conductivity of a glass, and Slack's formula a rough one for the crystal, with no scattering calculated and the anharmonicity guessed from Poisson's ratio. In our test on 51 measured crystals, with r²SCAN's elastic constants, Slack's was typically off by a factor of 2.6, either way. The ground state's own program gives the stresses. Our own scripts fit the elastic constants to them, and apply the published formulas."}, "values": {"longitudinal_sound_speed_of_a_polycrystal_in_km/s": 5.71, "shear_sound_speed_of_a_polycrystal_in_km/s": 3.25, "Debye_mean_of_the_sound_speeds_in_km/s": 3.59, "highest_sound_speed_in_any_direction_in_km/s": 6.45, "lowest_sound_speed_in_any_direction_in_km/s": 2.9, "acoustic_impedance_of_a_polycrystal_in_MRayl": 35.7, "Debye_temperature_from_the_elastic_constants_in_K": 436, "least_lattice_thermal_conductivity_at_300_K_by_Cahill's_model_in_W/(m_K)": 0.99, "lattice_thermal_conductivity_at_300_K_by_Slack's_formula_in_W/(m_K)": null}, "structure": {"cell": {"a": 4.079, "b": 4.612, "c": 6.267}, "sites": [["La", "2a", 0, 0, 0], ["Ni", "2b", 0.5, 0, 0.3836], ["C", "4e", 0.5, 0.1463, 0.6971]], "relaxed_in": "BLYP", "starting_structure": "a calculated one from the Materials Project"}, "notes_on_the_results": {"notes": ["Sound, from the elastic constants by the DFT code's BLYP: in a polycrystal 5.71 km/s lengthwise and 3.25 in shear, from a bulk modulus of 116 GPa, a shear modulus of 66.0 GPa and a density of 6.24 g/cm³. Its acoustic impedance is 35.7 MRayl.", "The three waves' speeds in km/s are 5.14, 3.19 and 2.90 along a; 6.43, 3.72 and 2.90 along b; 5.67, 3.72 and 3.19 along c. Over all directions they range from 2.90 to 6.45.", "Debye temperature: 436 K, from a mean speed of 3.59 km/s, which is over the single crystal's directions and weights the slowest waves most.", "Cahill's model gives 0.99 W/(m K) at 300 K for the conductivity that its lattice would have as a glass, which is roughly the least that it could have.", "In BLYP it is a metal, whose electrons carry and scatter heat, so Slack's estimate is left out."]}, "run_times": {"this_calculation": ["BLYP relaxation in a fixed cell for the elastic constants, 6 runs (4 atoms, 6,498 k-points): from 54 s (5 steps) to 2.2 min (6 steps) on 16 vCPUs (AMD EPYC), summing to 8.4 min."]}}